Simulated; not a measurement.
{"formula": "CsCuCo2Cl8", "space_group": "R-3", "property": "band gap", "method": {"name": "HSE06, without phonons or spin–orbit coupling", "program": "dft", "known_error": "In our tests on 44 magnetic insulators of 3d metals, HSE06 missed the measured gap, mostly an edge of absorption, by 0.7 eV on average, and was usually too wide."}, "notes": ["The least direct gap is taken within one spin.", "HSE06's band edges were sought on its k-mesh, at points where the ground state's bands lie at or near their edges, and where its own levels pointed to a narrower gap. So a place that symmetry doesn't fix is usually taken from those bands, and is only rough.", "HSE06 can hold up moments and open a false gap in a compound that is really a metal, as many with one d electron or a mixed valence are.", "Coordinates of k are in the reciprocal axes of the conventional cell.", "The remaining notes are on the crystal's structure and ground state.", "r²SCAN binds monovalent Cu in halides too weakly against divalent Cu and the metal, by 0.3 to 0.5 eV for each Cu atom in our tests against measurement. So it makes the real CuCl, CuBr and CuI unstable, and halides with less Cu too stable.", "r²SCAN+U+rVV10 can choose the wrong magnetic order, or give one to a crystal that really has none."], "caution": "Some of these results are doubtful; see the notes after them.", "values": {"band_gap_eV": 0.87, "gap_type": "between opposite spins", "valence_top_at": "zone-boundary point k = (0, 0, 1.5)", "conduction_bottom_at": "zone-boundary point k = (0, 0.5, 1)", "least_direct_gap_eV": 1.1, "least_direct_gap_at": "near k = (0.48, −0.17, 1)", "sizes_of_the_largest_moments_within_atomic_spheres_μB": {"Co": 2.51, "Cu": 0.81}}, "structure": {"cell": {"a": 6.166, "c": 26.819}, "sites": [["Cs", "3a", 0, 0, 0], ["Cu", "3b", 0, 0, 0.5], ["Co", "6c", 0, 0, 0.2395], ["Cl", "6c", 0, 0, 0.3218], ["Cl", "18f", 0.0304, 0.3476, 0.1157]], "relaxed_in": "r²SCAN+U+rVV10 (U = 2.3 eV on Co)", "starting_structure": "a calculated one from the Alexandria database"}, "ground_state": {"method": "r²SCAN+U+rVV10", "program": "dft", "energy_above_hull_meV_per_atom": 74, "band_gap_eV": 0.26, "magnetic_order": "ferrimagnetic", "kind_of_order_is_decided_in_this_method": false}, "notes_on_the_results": {"notes": ["Those differ slightly, which adds to the error of any difference between the runs, and can by itself fail a check.", "The valence top is in the minority spin, and the conduction bottom in the other.", "HSE06's state is the lower of two that were found with the d or f orbitals filled differently, by 8 meV per atom.", "The remaining notes are on the crystal's structure and ground state.", "The magnetic order is undecided, since the lowest states are too close to rank with confidence.", "The gap depends on the order: in r²SCAN+U+rVV10 and on the same k-points, another state, with opposed spins and no net moment, has a gap that is 0.06 eV wider."]}, "run_times": {"this_property": ["HSE06 single point with band energies (12 atoms, 32 k-points, bands at 2 k-points, spin-polarised): 3.3 min on 16 vCPUs (Intel Xeon).", "PBEsol+U single point, 6 runs (12 atoms, 16 k-points, spin-polarised): 8 to 17 s each on 4 vCPUs (Intel Xeon), summing to 84 s.", "PBEsol+U search for the lowest filling of the orbitals (12 atoms, 16 k-points, spin-polarised, light settings): 23 s on 4 vCPUs (Intel Xeon).", "HSE06 single point with band energies, 2 runs (12 atoms, 32 k-points, spin-polarised): 60 s (bands at 2 k-points) and 1.8 min (bands at 14 k-points) on 16 vCPUs (Intel Xeon).", "Together these used 1.8 vCPU-hours."]}}